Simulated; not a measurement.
{"formula": "C14H11F2N3S", "space_group": "P-1", "property": "electric field gradients and quadrupole couplings", "method": {"name": "r²SCAN+rVV10", "program": "dft", "known_error": "In our tests on 74 crystals, 83 quadrupole couplings of various elements lay typically 10% from the measured ones, and within 25% four times in five, though small ones can be far off."}, "notes": ["The gradients are for atoms at rest. Vzz is the tensor's principal value of largest size. A coupling is the size of eQVzz/h, for the isotope's tabulated quadrupole moment Q (Stone, IAEA, INDC(NDS)-0833, 2021). A site's number counts its element's sites in the structure's order.", "Our tests had no ²H, and no ¹⁴N in a molecule. Where water or a CH₃, NH₃ or NH₄ group turns, a measured coupling is an average, and can be far smaller.", "The remaining notes are on the crystal's structure and ground state.", "In a crystal of molecules, the gap in r²SCAN+rVV10 was typically 35 to 45% narrower than by G₀W₀ in our tests."], "caution": "Some of these results are doubtful; see the notes after them.", "values": {"sites": {"C1": {"Vzz_1e21_V_per_m2": 1.36, "asymmetry": 0.84}, "C2": {"Vzz_1e21_V_per_m2": 2.23, "asymmetry": 0.25}, "C3": {"Vzz_1e21_V_per_m2": 3.09, "asymmetry": 0.14}, "C4": {"Vzz_1e21_V_per_m2": -4.29, "asymmetry": 0.95}, "C5": {"Vzz_1e21_V_per_m2": 3.52, "asymmetry": 0.44}, "C6": {"Vzz_1e21_V_per_m2": -4.37, "asymmetry": 0.77}, "C7": {"Vzz_1e21_V_per_m2": -3.26, "asymmetry": 0.3}, "C8": {"Vzz_1e21_V_per_m2": -3.28, "asymmetry": 0.01}, "C9": {"Vzz_1e21_V_per_m2": 2.14, "asymmetry": 0.9}, "C10": {"Vzz_1e21_V_per_m2": -3.35, "asymmetry": 0.01}, "C11": {"Vzz_1e21_V_per_m2": 1.72, "asymmetry": 0.2}, "C12": {"Vzz_1e21_V_per_m2": 3.47, "asymmetry": 0.43}, "C13": {"Vzz_1e21_V_per_m2": 3.0, "asymmetry": 0.33}, "C14": {"Vzz_1e21_V_per_m2": 1.0, "asymmetry": 0.32}, "H1": {"Vzz_1e21_V_per_m2": 2.87, "asymmetry": 0.06, "isotope": "2H", "quadrupole_coupling_size_MHz": 0.198, "highest_NQR_line_MHz": 0.152}, "H2": {"Vzz_1e21_V_per_m2": 2.58, "asymmetry": 0.06, "isotope": "2H", "quadrupole_coupling_size_MHz": 0.178, "highest_NQR_line_MHz": 0.136}, "H3": {"Vzz_1e21_V_per_m2": 2.88, "asymmetry": 0.05, "isotope": "2H", "quadrupole_coupling_size_MHz": 0.199, "highest_NQR_line_MHz": 0.152}, "H4": {"Vzz_1e21_V_per_m2": 2.74, "asymmetry": 0.03, "isotope": "2H", "quadrupole_coupling_size_MHz": 0.189, "highest_NQR_line_MHz": 0.143}, "H5": {"Vzz_1e21_V_per_m2": 2.7, "asymmetry": 0.05, "isotope": "2H", "quadrupole_coupling_size_MHz": 0.187, "highest_NQR_line_MHz": 0.142}, "H6": {"Vzz_1e21_V_per_m2": 2.8, "asymmetry": 0.02, "isotope": "2H", "quadrupole_coupling_size_MHz": 0.193, "highest_NQR_line_MHz": 0.146}, "H7": {"Vzz_1e21_V_per_m2": 2.77, "asymmetry": 0.08, "isotope": "2H", "quadrupole_coupling_size_MHz": 0.192, "highest_NQR_line_MHz": 0.147}, "H8": {"Vzz_1e21_V_per_m2": 2.84, "asymmetry": 0.02, "isotope": "2H", "quadrupole_coupling_size_MHz": 0.196, "highest_NQR_line_MHz": 0.148}, "H9": {"Vzz_1e21_V_per_m2": 2.61, "asymmetry": 0.06, "isotope": "2H", "quadrupole_coupling_size_MHz": 0.18, "highest_NQR_line_MHz": 0.138}, "H10": {"Vzz_1e21_V_per_m2": 2.84, "asymmetry": 0.04, "isotope": "2H", "quadrupole_coupling_size_MHz": 0.197, "highest_NQR_line_MHz": 0.149}, "H11": {"Vzz_1e21_V_per_m2": 2.82, "asymmetry": 0.05, "isotope": "2H", "quadrupole_coupling_size_MHz": 0.195, "highest_NQR_line_MHz": 0.149}, "N1": {"Vzz_1e21_V_per_m2": -8.48, "asymmetry": 0.08, "Vzz_axis": "at 87° to its shortest bond (to C)", "isotope": "14N", "quadrupole_coupling_size_MHz": 4.19, "highest_NQR_line_MHz": 3.23}, "N2": {"Vzz_1e21_V_per_m2": -7.17, "asymmetry": 0.62, "Vzz_axis": "towards a neighbouring C", "isotope": "14N", "quadrupole_coupling_size_MHz": 3.55, "highest_NQR_line_MHz": 3.21}, "N3": {"Vzz_1e21_V_per_m2": -7.27, "asymmetry": 0.62, "Vzz_axis": "towards a neighbouring C", "isotope": "14N", "quadrupole_coupling_size_MHz": 3.59, "highest_NQR_line_MHz": 3.25}, "S": {"Vzz_1e21_V_per_m2": -22.4, "asymmetry": 0.85, "isotope": "33S", "quadrupole_coupling_size_MHz": 37.6, "highest_NQR_line_MHz": 20.9}, "F1": {"Vzz_1e21_V_per_m2": 27.2, "asymmetry": 0.16}, "F2": {"Vzz_1e21_V_per_m2": 27.5, "asymmetry": 0.19}}}, "structure": {"cell": {"a": 7.195, "b": 8.709, "c": 10.876, "alpha": 104.57, "beta": 91.94, "gamma": 110.22}, "sites": [["C", "2i", 0.0247, 0.3029, 0.3654], ["C", "2i", 0.0471, 0.8152, 0.4535], ["C", "2i", 0.0753, 0.3025, 0.4903], ["C", "2i", 0.1581, 0.8182, 0.6989], ["C", "2i", 0.1605, 0.4212, 0.2977], ["C", "2i", 0.2232, 0.9349, 0.5249], ["C", "2i", 0.2313, 0.4855, 0.0347], ["C", "2i", 0.2326, 0.639, 0.1169], ["C", "2i", 0.2425, 0.3468, 0.0742], ["C", "2i", 0.2484, 0.483, 0.9055], ["C", "2i", 0.2853, 0.9386, 0.6479], ["C", "2i", 0.3009, 0.1894, 0.2075], ["C", "2i", 0.2689, 0.0631, 0.0771], ["C", "2i", 0.3458, 0.5566, 0.3832], ["H", "2i", 0.0069, 0.8135, 0.3563], ["H", "2i", 0.0725, 0.4809, 0.2569], ["H", "2i", 0.2133, 0.3953, 0.5466], ["H", "2i", 0.1204, 0.9639, 0.0555], ["H", "2i", 0.2231, 0.1274, 0.2762], ["H", "2i", 0.3051, 0.631, 0.4671], ["H", "2i", 0.4268, 0.0307, 0.701], ["H", "2i", 0.3795, 0.0034, 0.0678], ["H", "2i", 0.4602, 0.2542, 0.2441], ["H", "2i", 0.4423, 0.4973, 0.4147], ["H", "2i", 0.4308, 0.6429, 0.3309], ["N", "2i", 0.2198, 0.3165, 0.1879], ["N", "2i", 0.2382, 0.7693, 0.1816], ["N", "2i", 0.2658, 0.4828, 0.7996], ["S", "2i", 0.2977, 0.19, 0.9643], ["F", "2i", 0.2144, 0.821, 0.8198], ["F", "2i", 0.3403, 0.0537, 0.4737]], "relaxed_in": "r²SCAN+rVV10", "starting_structure": "a measured one from the Crystallography Open Database"}, "ground_state": {"method": "r²SCAN+rVV10", "program": "dft", "energy_above_hull_meV_per_atom": 334, "magnetic_order": "none"}, "notes_on_the_results": {"notes": ["By Löwdin's projections, N1's p orbital along the axis of Vzz holds 1.54 electrons, and the two across it 1.17 each on average; N2's p orbital along the axis of Vzz holds 1.48 electrons, and the two across it 1.13 each on average; N3's p orbital along the axis of Vzz holds 1.49 electrons, and the two across it 1.13 each on average. These counts move charge from anions to cations, so they compare only between sites with like neighbours, and to about 0.03 electron. In our tests such counts followed large changes of a gradient, but not always those of about 10%.", "Where the asymmetry is near 1, Vzz's sign and axis say little.", "The remaining notes are on the crystal's structure and ground state.", "Its volume ends 8% smaller and its cell's a ends 6% shorter than in the measured structure from which it began. The calculation leaves out thermal and zero-point expansion."]}, "run_times": {"this_property": ["r²SCAN+rVV10 single point with electric field gradients (62 atoms, 72 k-points): 24 s on 16 vCPUs (AMD EPYC).", "r²SCAN+rVV10 single point (62 atoms, 72 k-points): 57 s on 16 vCPUs (Intel Xeon).", "Together these used 22 vCPU-minutes."]}}